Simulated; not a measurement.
{"formula": "Ag2CuNiF6", "space_group": "P2_1/c", "property": "Bader charges", "method": {"name": "r²SCAN+U (U = 3 eV on Cu and 2.4 eV on Ni), with Bader's analysis of the density", "program": "our DFT code", "known_error": "In our tests on over 100 crystals, our DFT code's and VASP's mean charges of an element differed by 0.01 e in the median, and by about 0.3 e at most, in perchlorates, where our DFT code's match a calculation with all the electrons."}, "notes": ["A Bader charge is not an oxidation state: in a salt it's usually smaller, and in an alloy it also counts how the atoms share the space.", "Our own script averages the atoms' charges, and gives any maximum of the density on a bond between two like atoms of a non-metal or metalloid to those atoms.", "The remaining notes are on the crystal's structure and ground state.", "In our tests on five chlorides and bromides, the gap in r²SCAN with a U was up to 1.5 eV too narrow. We have tested no fluoride, whose gap may be several eV too narrow.", "r²SCAN+U can choose the wrong magnetic order, or give one to a crystal that really has none.", "Where Cu is beyond divalent, the gap and the moments can be false: r²SCAN with a U gave both to LaCuO₃, whose films are paramagnetic metals (Wang et al., arXiv:2504.07369, 2025)."], "structure": {"cell": {"a": 5.401, "b": 5.411, "c": 9.986, "beta": 123.04}, "sites": [["Ag", "4e", 0.2563, 0.0285, 0.7498], ["Cu", "2a", 0, 0, 0], ["Ni", "2d", 0.5, 0, 0.5], ["F", "4e", 0.2074, 0.0127, 0.2663], ["F", "4e", 0.2218, 0.7041, 0.0295], ["F", "4e", 0.3261, 0.1934, 0.0303]], "relaxed_in": "r²SCAN+U (U = 3 eV on Cu and 2.4 eV on Ni)", "starting_structure": "a calculated one from the Alexandria database"}, "values": {"mean_charges_e": {"Ag": 0.8, "Cu": 1.44, "Ni": 1.5, "F": -0.76}, "mean_basin_volumes_Å3": {"Ag": 17.8, "Cu": 8.6, "Ni": 8.4, "F": 11.6}}, "ground_state": {"method": "r²SCAN+U", "program": "our DFT code", "energy_above_hull_meV_per_atom": 4, "magnetic_order": "antiferromagnetic"}, "run_times": {"this_property": ["Our DFT code, r²SCAN+U single point with Bader charges (20 atoms, 150 k-points, spin-polarised): 58 s on 16 vCPUs (AMD EPYC)."]}}